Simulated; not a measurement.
{"material": "amorphous SiO₂/largely crystalline HfO₂ with an oxide layer of Zr", "family": "dipole layers between amorphous silica and largely crystalline hafnia", "design": {"dopant": "Zr", "codopant": null, "share": 50}, "added_cations_1e14_per_cm2": {"Zr": 7.26}, "method": "Learned potentials made this structure. NEP89 quenched the two films, and PET-MAD relaxed them, and then, with every mass set to 25 u, melted the middle of the stack at 5000 K, held it at 3200 K for 4.5 ps, cooled it to 1400 K in 9 ps and then to 100 K, and relaxed it. r²SCAN at 500 eV (PAW, Γ point, dipole correction) then relaxed it for up to 12 steps, towards 0.12 eV/Å. Atoms tagged 0 stayed where the potentials put them, and those tagged 2 moved as one body. The undoped stacks' and crystalline oxides' values were calculated beforehand in the DFT code, with the same PAW files. A threshold shift is the vacuum step of a blank, which is the same stack with a layer of HfO₂, less this stack's.", "check_against_measurements": "This method missed its check: for six elements, differences between mean shifts were 0.32 V off, where 0.25 was allowed and predicting no change gives 0.44. That supports a large change's direction, and not its size. The other quantities are unchecked. No measured shift was compared for Zr.", "limits": "There is no silicon channel, gate metal or fixed charge, and the layer was put at the interface by hand. The potentials have no explicit long-range electrostatics. PET-MAD's energies favour large dipoles more than r²SCAN's do, so it probably exaggerates differences between layers. The slab's free faces can set its gap. The melt's height is fixed by an assumed volume for each oxide, which the added thickness mostly repeats.", "note": "This is one small glass. Its step scatters from glass to glass by 0.6 to 1.2 V, depending on the layer, so only the mean of many is a prediction. A state's shares are as the DFT code divides it among the atoms, and another division would give other shares.", "zero_of_the_shifts": "The blank only adds HfO₂ to HfO₂, which should shift nothing, yet its vacuum step lies 0.26 ± 0.05 V from that of the stack with no layer, for an unknown cause. So the zero of these shifts is unsure by about that much, and those from the blank were mostly more negative than the measured ones. This layer's mean shift is negative from the blank and positive from the stack with no layer, so the calculation doesn't show which way it moves a threshold.", "threshold_shift_of_all_cells_V": {"mean": -0.075, "standard_error": 0.065, "cells": 125, "mean_from_the_stack_with_no_layer": 0.199}, "r2SCAN": {"vacuum_step_hafnia_less_silica_eV": -1.326, "slab_gap_eV": 4.132, "highest_filled_state_shares": {"O": 0.95, "Si": 0.0, "Hf": 0.03, "Zr": 0.02}, "lowest_empty_state_shares": {"O": 0.39, "Si": 0.0, "Hf": 0.37, "Zr": 0.24}, "threshold_shift_V": 0.375, "largest_force_left_eV_per_angstrom": 0.38, "dopants": {"Zr": {"effective_coordination_number": 4.9, "oxygen_bond_angstrom": 2.063, "share_of_its_oxygens_on_Si": 0.14, "share_of_its_oxygens_on_Hf": 0.66}}, "Si_O_Si_bridges": 46, "oxygens_on_one_Si": 4, "O_O_bonds": 0}, "structure_from_the_learned_potentials": {"cell_angstrom": [10.5, 10.5, 29.0], "elements": "O O O O Si O O Si O O O Si O O Si O O Si O O O O O O O O O O Si O Si O Si O O Si O Si O O O O Si O Si O O Si O O Si Si Si O O Si O O O O O Si Si O Si Si O Si Si Si O O O O O O O O O O Hf Hf Hf Hf Hf O Hf O O Hf Hf O O O O O O O O Hf O O O Hf Hf O Hf O O Hf Hf O Hf O O Hf O O O O O O Hf O O Hf Hf Hf O O Hf Hf Hf O Hf O O O O O O O O O O O Zr Zr Zr Zr Zr O O O Zr O O O O O O Zr Zr O O O O O", "tags": "010000101011000010001100101101100111011101101010101010001111111000110110212121212221211122121222221122121221111222212111122112112111222211111221111111111111111111111111", "positions_angstrom": [[1.927, 1.31, 7.566], [5.24, 5.437, 13.974], [3.949, 4.829, 5.795], [0.362, 1.265, 5.445], [1.901, 1.433, 5.933], [4.692, 8.739, 5.311], [8.759, 5.21, 11.408], [2.369, 4.428, 5.925], [1.288, 1.404, 11.948], [0.579, 6.617, 7.369], [0.537, 6.531, 11.717], [5.315, 6.666, 12.949], [9.398, 4.539, 7.146], [5.057, 4.369, 7.996], [8.849, 8.543, 5.99], [2.846, 0.21, 5.419], [6.604, 0.313, 11.624], [0.757, 1.27, 8.682], [10.086, 7.746, 5.269], [2.122, 8.178, 5.79], [9.412, 10.038, 16.334], [0.46, 3.908, 11.836], [7.41, 8.107, 5.358], [7.438, 3.297, 8.371], [5.217, 2.689, 9.887], [5.612, 6.641, 6.604], [4.793, 7.862, 9.386], [2.37, 7.868, 10.365], [5.364, 5.053, 6.565], [10.406, 1.41, 14.581], [4.461, 2.711, 11.327], [6.166, 9.104, 7.429], [8.04, 3.655, 6.894], [2.976, 3.393, 11.235], [0.094, 5.126, 9.484], [8.807, 8.135, 9.22], [9.86, 1.13, 7.878], [0.393, 0.196, 11.346], [4.13, 1.155, 11.619], [0.947, 2.58, 9.63], [2.357, 2.89, 5.371], [8.185, 9.219, 10.316], [7.432, 5.966, 10.857], [6.804, 4.389, 6.084], [1.473, 2.815, 11.159], [1.598, 4.3, 7.38], [4.407, 9.148, 11.566], [5.981, 8.136, 6.121], [6.744, 6.744, 12.105], [1.528, 5.65, 5.17], [5.11, 0.011, 11.089], [9.491, 1.085, 6.291], [6.071, 3.804, 9.12], [8.904, 10.156, 5.839], [3.611, 9.394, 7.617], [0.962, 7.053, 5.851], [5.457, 3.287, 12.415], [10.344, 7.972, 9.676], [7.91, 6.839, 9.575], [0.781, 0.064, 9.757], [6.402, 4.918, 10.228], [8.054, 10.101, 11.717], [3.927, 7.821, 10.766], [8.875, 8.168, 7.565], [4.966, 9.235, 8.508], [0.256, 5.11, 7.884], [4.198, 6.574, 11.746], [10.332, 5.211, 11.082], [3.306, 9.262, 6.017], [0.865, 7.91, 10.92], [5.2, 10.481, 9.466], [8.444, 2.309, 6.071], [2.621, 6.566, 23.768], [7.666, 1.815, 14.868], [2.617, 1.317, 23.771], [2.626, 7.951, 19.795], [6.119, 9.006, 23.826], [0.898, 0.295, 18.036], [4.366, 1.356, 21.816], [2.585, 0.196, 20.097], [9.62, 5.195, 22.296], [4.369, 2.61, 23.401], [0.87, 7.858, 23.398], [9.652, 4.149, 18.438], [7.868, 7.859, 23.398], [0.894, 3.055, 18.209], [0.868, 6.854, 19.662], [9.675, 0.214, 20.101], [7.868, 1.359, 21.816], [0.87, 2.608, 23.399], [0.871, 1.619, 19.689], [2.62, 9.007, 23.83], [7.883, 3.11, 18.305], [0.871, 4.08, 22.01], [0.865, 1.358, 21.814], [2.62, 3.758, 23.828], [9.618, 6.563, 23.768], [7.866, 6.609, 21.814], [6.102, 0.226, 20.17], [9.529, 9.55, 18.405], [6.118, 6.566, 23.768], [9.62, 3.754, 23.822], [6.339, 4.268, 16.321], [2.622, 10.445, 22.301], [6.204, 9.51, 18.442], [6.119, 1.317, 23.771], [6.119, 5.195, 22.297], [9.657, 2.725, 19.974], [9.639, 5.473, 20.095], [7.891, 6.897, 19.665], [2.693, 9.466, 18.415], [7.869, 9.332, 22.01], [6.119, 10.446, 22.301], [9.62, 9.003, 23.822], [6.12, 3.757, 23.825], [7.841, 1.695, 19.742], [4.367, 6.607, 21.811], [2.918, 6.927, 15.866], [4.424, 0.315, 18.259], [6.012, 2.775, 19.869], [6.132, 8.017, 19.9], [4.369, 4.08, 22.011], [4.369, 7.857, 23.398], [0.946, 5.591, 18.069], [5.055, 7.993, 13.853], [7.87, 2.61, 23.399], [0.919, 0.267, 15.83], [3.969, 1.311, 16.404], [4.369, 9.33, 22.012], [2.565, 5.446, 20.162], [4.366, 1.649, 19.77], [4.431, 6.857, 19.674], [9.621, 10.445, 22.299], [0.873, 9.331, 22.012], [2.62, 5.195, 22.298], [7.869, 4.082, 22.009], [4.927, 2.057, 14.943], [4.229, 2.862, 17.898], [4.317, 5.44, 18.247], [7.829, 0.347, 18.267], [7.941, 4.483, 14.193], [9.62, 1.313, 23.771], [0.868, 6.606, 21.814], [2.648, 2.767, 19.977], [7.888, 8.343, 18.15], [4.448, 8.277, 18.041], [2.589, 4.226, 18.519], [4.629, 7.99, 15.78], [7.79, 10.332, 15.158], [6.003, 3.6, 14.302], [6.098, 4.212, 18.303], [9.691, 8.007, 19.824], [7.953, 5.615, 18.051], [2.19, 1.845, 15.995], [9.273, 3.008, 14.727], [6.082, 9.837, 16.211], [9.48, 3.999, 16.36], [8.062, 9.601, 13.293], [3.042, 9.879, 16.356], [9.625, 6.698, 15.672], [6.185, 5.501, 20.074], [7.856, 5.788, 15.914], [0.974, 7.393, 15.992], [6.367, 7.068, 16.105], [9.337, 0.616, 11.596], [0.661, 9.197, 11.903], [0.891, 8.296, 17.875], [0.989, 8.99, 14.943]]}, "structure_after_r2SCAN": {"cell_angstrom": [10.5, 10.5, 29.0], "elements": "O O O O Si O O Si O O O Si O O Si O O Si O O O O O O O O O O Si O Si O Si O O Si O Si O O O O Si O Si O O Si O O Si Si Si O O Si O O O O O Si Si O Si Si O Si Si Si O O O O O O O O O O Hf Hf Hf Hf Hf O Hf O O Hf Hf O O O O O O O O Hf O O O Hf Hf O Hf O O Hf Hf O Hf O O Hf O O O O O O Hf O O Hf Hf Hf O O Hf Hf Hf O Hf O O O O O O O O O O O Zr Zr Zr Zr Zr O O O Zr O O O O O O Zr Zr O O O O O", "tags": "010000101011000010001100101101100111011101101010101010001111111000110110212121212221211122121222221122121221111222212111122112112111222211111221111111111111111111111111", "positions_angstrom": [[1.927, 1.31, 7.566], [5.752, 5.406, 13.944], [3.949, 4.829, 5.795], [0.362, 1.265, 5.445], [1.901, 1.433, 5.933], [4.692, 8.739, 5.311], [8.76, 4.854, 11.199], [2.369, 4.428, 5.925], [1.282, 1.357, 11.956], [0.579, 6.617, 7.369], [0.349, 6.478, 11.737], [5.671, 6.572, 12.83], [9.398, 4.539, 7.146], [5.057, 4.369, 7.996], [8.849, 8.543, 5.99], [2.846, 0.21, 5.419], [6.657, 0.101, 11.678], [0.757, 1.27, 8.682], [10.086, 7.746, 5.269], [2.122, 8.178, 5.79], [10.06, 9.341, 16.013], [0.511, 3.831, 11.895], [7.41, 8.107, 5.358], [7.438, 3.297, 8.371], [5.226, 2.637, 9.853], [5.612, 6.641, 6.604], [4.783, 7.852, 9.374], [2.41, 7.579, 10.518], [5.364, 5.053, 6.565], [10.563, 0.814, 14.496], [4.52, 2.669, 11.315], [6.166, 9.104, 7.429], [8.04, 3.655, 6.894], [3.013, 3.313, 11.224], [0.226, 5.091, 9.493], [8.91, 8.055, 9.184], [9.86, 1.13, 7.878], [0.43, 0.127, 11.289], [4.246, 1.122, 11.69], [0.932, 2.563, 9.648], [2.357, 2.89, 5.371], [8.21, 9.101, 10.234], [7.558, 5.823, 10.705], [6.804, 4.389, 6.084], [1.519, 2.751, 11.148], [1.598, 4.3, 7.38], [4.329, 9.095, 11.571], [5.981, 8.136, 6.121], [7.045, 6.716, 11.94], [1.528, 5.65, 5.17], [5.142, -0.085, 11.14], [9.491, 1.085, 6.291], [6.058, 3.771, 9.096], [8.904, 10.156, 5.839], [3.611, 9.394, 7.617], [0.962, 7.053, 5.851], [5.512, 3.363, 12.32], [10.454, 7.966, 9.643], [8.138, 6.669, 9.462], [0.872, 0.043, 9.722], [6.366, 4.932, 10.151], [8.137, 9.955, 11.64], [3.994, 7.71, 10.795], [8.875, 8.168, 7.565], [4.966, 9.235, 8.508], [0.256, 5.11, 7.884], [4.467, 6.472, 11.709], [10.333, 5.098, 11.062], [3.306, 9.262, 6.017], [0.887, 7.805, 10.948], [5.22, 10.441, 9.514], [8.444, 2.309, 6.071], [3.317, 5.993, 23.35], [8.156, 1.683, 14.344], [3.313, 0.744, 23.353], [3.307, 7.369, 19.415], [6.815, 8.433, 23.409], [1.596, -0.29, 17.61], [5.062, 0.783, 21.399], [3.25, -0.366, 19.704], [10.315, 4.622, 21.879], [5.065, 2.037, 22.983], [1.566, 7.285, 22.981], [10.341, 3.587, 17.959], [8.564, 7.286, 22.981], [1.588, 2.459, 17.738], [1.545, 6.255, 19.262], [10.392, -0.339, 19.715], [8.564, 0.786, 21.398], [1.565, 2.035, 22.982], [1.562, 1.054, 19.26], [3.316, 8.434, 23.413], [8.548, 2.539, 17.835], [1.566, 3.507, 21.593], [1.561, 0.785, 21.397], [3.315, 3.185, 23.411], [10.314, 5.99, 23.351], [8.562, 6.036, 21.396], [6.806, -0.35, 19.73], [10.237, 8.961, 18.056], [6.813, 5.992, 23.351], [10.315, 3.181, 23.404], [6.91, 3.95, 15.973], [3.317, 9.872, 21.884], [6.907, 8.958, 18.001], [6.815, 0.743, 23.353], [6.815, 4.622, 21.88], [10.347, 2.17, 19.502], [10.327, 4.881, 19.674], [8.583, 6.34, 19.284], [3.364, 8.87, 18.034], [8.564, 8.759, 21.593], [6.815, 9.872, 21.883], [10.316, 8.43, 23.404], [6.816, 3.184, 23.408], [8.535, 1.143, 19.322], [5.063, 6.033, 21.394], [3.392, 6.093, 15.539], [5.041, -0.295, 17.899], [6.7, 2.197, 19.474], [6.814, 7.435, 19.498], [5.065, 3.507, 21.594], [5.064, 7.284, 22.981], [1.586, 5.008, 17.648], [5.416, 7.914, 13.7], [8.565, 2.037, 22.982], [1.463, -0.299, 15.422], [4.791, 0.569, 15.943], [5.065, 8.757, 21.594], [3.234, 4.854, 19.733], [5.038, 1.079, 19.346], [5.118, 6.283, 19.279], [10.316, 9.872, 21.881], [1.569, 8.758, 21.594], [3.315, 4.622, 21.881], [8.564, 3.508, 21.592], [5.558, 1.714, 14.618], [4.923, 2.237, 17.464], [4.999, 4.87, 17.847], [8.573, -0.202, 17.872], [8.458, 4.222, 13.867], [10.315, 0.74, 23.354], [1.564, 6.033, 21.396], [3.328, 2.208, 19.545], [8.595, 7.792, 17.814], [5.126, 7.673, 17.691], [3.276, 3.64, 18.067], [5.054, 7.218, 15.532], [8.517, 10.227, 14.941], [6.53, 3.321, 14.054], [6.785, 3.646, 17.951], [10.382, 7.427, 19.487], [8.636, 5.071, 17.659], [2.958, 0.997, 15.455], [9.864, 2.728, 14.156], [6.779, 9.812, 15.954], [10.182, 3.46, 15.868], [8.387, 9.36, 13.134], [3.856, 9.042, 15.999], [10.243, 6.157, 15.268], [6.875, 4.914, 19.676], [8.398, 5.479, 15.587], [1.548, 6.824, 15.652], [7.039, 6.848, 15.888], [9.364, 0.55, 11.455], [0.728, 9.149, 11.865], [1.543, 7.699, 17.543], [1.673, 8.442, 14.587]]}, "run_times": ["melt and quench of 2 cells with the learned potential PET-MAD, 64 runs (168 atoms): 2,068 to 5,684 s each on 4 vCPUs (AMD EPYC, Intel Xeon).", "r²SCAN relaxation, 127 runs (168 atoms): 86 to 1,013 s each on 16 vCPUs (AMD EPYC, Intel Xeon).", "HSE06 single point, 4 runs (168 atoms): 453 to 601 s each on 16 vCPUs (AMD EPYC)."]}